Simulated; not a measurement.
{"formula": "Ba2Zn2As3", "space_group": "C2/m", "property": "Bader charges", "method": {"name": "r²SCAN+rVV10, with Bader's analysis of the density", "program": "our DFT code", "known_error": "In our tests on over 100 crystals, our DFT code's and VASP's mean charges of an element differed by 0.01 e in the median, and by about 0.3 e at most, in perchlorates, where our DFT code's match a calculation with all the electrons."}, "notes": ["Sites are numbered by element in the order of the structure's list, and are given only where an element's atoms differ by 0.05 e or more.", "A Bader charge is not an oxidation state: in a salt it's usually smaller, and in an alloy it also counts how the atoms share the space.", "Our own script averages the atoms' charges, and gives any maximum of the density on a bond between two like atoms of a non-metal or metalloid to those atoms."], "caution": "The crystal's structure or ground state is in some doubt; see the notes after the results.", "structure": {"cell": {"a": 16.971, "b": 4.372, "c": 12.284, "beta": 126.45}, "sites": [["Ba", "4i", 0.108, 0, 0.4484], ["Ba", "4i", 0.2336, 0, 0.8371], ["Zn", "4i", 0.0837, 0, 0.1402], ["Zn", "4i", 0.4633, 0, 0.1865], ["As", "4i", 0.1016, 0, 0.9486], ["As", "4i", 0.3586, 0, 0.721], ["As", "4i", 0.4305, 0, 0.3773]], "relaxed_in": "r²SCAN+rVV10", "starting_structure": "a calculated one, made by putting other elements into a structure from the Materials Project or the Crystallography Open Database and relaxing it with the learned potential PET-OMat"}, "values": {"mean_charges_e": {"Ba": 1.3, "Zn": 0.47, "As": -1.18}, "charges_of_unlike_sites_e": {"Zn1": 0.51, "Zn2": 0.43, "As1": -1.18, "As2": -1.26, "As3": -1.11}, "mean_basin_volumes_Å3": {"Ba": 27.1, "Zn": 16.3, "As": 32.1}}, "ground_state": {"method": "r²SCAN+rVV10", "program": "our DFT code", "energy_above_hull_meV_per_atom": 22, "magnetic_order": "none"}, "notes_on_the_results": {"notes": ["The remaining notes are on the crystal's structure and ground state.", "In r²SCAN+rVV10, a gap as narrow as this crystal's is often half the real one, or less."]}, "run_times": {"this_property": ["Our DFT code, r²SCAN+rVV10 single point with Bader charges (14 atoms, 120 k-points): 20 s on 16 vCPUs (AMD EPYC)."]}}